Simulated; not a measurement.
{"defect": "P in place of Si", "place": "1.6 Å into the amorphous Si₄O₅N₂ from interface 2, Si(001) under Si₄O₅N₂", "stack": "Si₄O₅N₂ on Si(001)", "series": ["an impurity on one Si site of amorphous Si₄O₅N₂ (at atom Si168) in a stack of Si₄O₅N₂ on Si(001), by its element"], "model": "The clean cell has 236 atoms and is 11.5 × 11.5 Å in the plane. It repeats 18 Å of Si and 11 Å of amorphous Si₄O₅N₂, with no vacuum. In the plane the Si has r²SCAN's lattice constant (a = 5.444 Å). The film is one small, fully bonded network of about 2.4 g/cm³, which stands in for the glass. The channel's atoms with one, two and three bonds to O or N number 4, 4 and 1 at interface 1, and 4, 5 and 3 at interface 2. The cell is one of 48 networks that were annealed by switching bonds under a model of springs, with six H atoms on chosen sorts of site. The learned potential PET-MAD relaxed the lowest, and r²SCAN chose among eight for a low energy, a clean gap, a small field in the channel and a usual density. The cell was aged until 47 anneals and pushes with PET-MAD proposed nothing that r²SCAN put 0.01 eV lower. r²SCAN then relaxed its atoms and its period. A real interface has many local structures, and this is only one.", "method": "Plane-wave PAW DFT in our DFT code, with waves that fade out about a cutoff of 510 eV and end at 561, the one k-point (¼, ¼, ¼) and 0.01 eV of Gaussian smearing. The meta-GGA r²SCAN and the screened hybrid HSE06 each relaxed all the atoms, at a fixed lattice. The learned potential PET-MAD, which knows no charge, relaxed 48 starts near this site and proposed 17 forms. Rough neutral single points, and then the relaxed states' orbitals, suggested which charges could be stable with the Fermi level between about -1.6 and 2.7 eV on HSE06's scale below. No charge past ±4 was tried, nor past ±2 in a cell that differs from the clean one only by an O atom or an added H. r²SCAN relaxed the likeliest forms, and some that were built by rule, with the charge +1, 0 or −1. In each charge that it held, it also relaxed any new form among the lowest two that another learned potential found from those forms and 32 or more distortions. That search had two rounds, whose starts and forms are counted together, repeats included. The second had more and other distortions, and handed up to twice as many forms to r²SCAN. HSE06 relaxed the lowest of them and further starts, with the charge +1, 0 or −1. Each charge's lowest state was then solved again, in every functional, with a free spin and a search for lower electronic states. A charge counts only if it stays at the defect. Its periodic images are removed by this study's own solution of Komsa and Pasquarello's model, with a Gaussian charge and a fitted dipole between layers of calculated permittivity, lined up at the far atoms. As a check, HSE06 relaxed each state again in a cell of twice the area, without that search. A layer's band edges are calculated apart, in the same functional on a k-mesh, and lined up by the potential at its inner atoms. They are the bulk material's, and lack a thin layer's confinement, though a monolayer's are those of the lone sheet. A crystal's have r²SCAN's shift from spin–orbit coupling, which nothing else has, and a glass's lie in the tails of its bands. No energy has vibrations or temperature.", "known_errors": "Against 10 measured levels of dangling bonds at Si and SiC under SiO₂, HSE06 was 0.58 eV off on average (28% of the gap). That failed our check, as it did no better between like cases than predicting no change. On Si its +1/0 levels were on average 0.31 eV too low (28%), and its 0/−1 levels 0.13 eV too high (12%). On SiC those of a C adatom over a second-layer C, which may not be the measured centre, were 2.01 eV too high (62%). Against 46 measured levels of main-group defects in bulk crystals, placed in the middle of such stacks' channels, HSE06 gave a value for 43, and was 0.13 eV off on average (7% of the gap). That missed our marks, but beat predicting no change between like cases. Against 24 measured levels of transition metals placed likewise, HSE06 was 0.18 eV off on average (13% of the gap). That passed our check. Against 9 measured levels in insulators, which are less surely assigned, HSE06 gave a value for 7, and was 0.54 eV off on average (8% of the insulator's calculated gap), mostly too low. That missed our marks, but beat predicting no change between like cases. Against 36 measured valence offsets at insulators, HSE06 was 0.73 eV off on average (36% of their size), mostly too low. That missed our marks, but beat predicting no change between like cases. HSE06's isotropic hyperfine couplings were a median of 22% from 9 measured ones. That missed our marks, but beat predicting no change between like cases. A 4×4 k-mesh moved r²SCAN's formation energies of seven defects by up to 0.03 eV (about 1%) in a stack on Si that is 12 Å wide, and a Si vacancy's by 0.18 eV (about 5%) in one of 11 Å. The search for forms had one round unless the method says two, and it can miss a lower one, above all in a glass. After one round, a harder search put some charge over 0.1 eV lower in r²SCAN in 18 of 70 random defects, by 0.55 eV on average (19% of those formation energies) and up to 1.3. After two, a third round did so in 8 of 50 others, by 0.47 eV on average (23% of those formation energies) and up to 1.0. A state with fewer than two unpaired electrons had our DFT code's light search for lower electronic states, and its standard one lowered none of 180 such states. In 139 defects, VASP's r²SCAN levels on the same structures differed by 0.02 eV on average (0.8% of the first layer's HSE06 gap).", "notes": ["In HSE06 these atoms have left their sites in the clean stack, by up to 3.3 Å: in charge 0 and −1, O201. The energies and levels of such a charge include that rearrangement.", "The defect may have further levels in its own layer's wider gap, since a charge whose orbital lies in the bands of Si can't be kept on it here.", "At a level outside the gap of Si, one of the two charges would in time give its carrier to those bands. It stays at the defect here, since this thin cell's gap is wider or its own atoms hold it."], "conventions": "Edges, levels and orbitals count from each functional's own valence edge of Si, where that layer comes nearest to the defect. A formation energy has the Fermi level there, and exchanges atoms with black P and Si. A solid element has its r²SCAN structure, a dense k-mesh, and no spin unless it's Cr, Mn, Fe, Co or Ni. Atoms keep their numbers in the clean stack. The near atoms' places count from the defect's centre, with z across the layers. Each is at its periodic image nearest that, so a bond may cross the cell's edge. An IAO charge is an atom's charge in our DFT code's intrinsic atomic orbitals. A distortion includes any shift of whole layers against each other, which so small a cell can exaggerate.", "the_site_in_the_clean_stack_in_HSE06": {"atoms": [{"atom": "Si168", "bonds_angstrom": ["O 1.595", "O 1.607", "O 1.609", "N 1.722"], "bond_angles_degrees": [102.7, 105.7, 108.7, 110.3, 113.8, 115.6], "iao_charge": 1.76}]}, "band_edges_eV": {"HSE06": {"Si": {"valence": 0.0, "conduction": 1.13}, "amorphous Si₄O₅N₂": {"valence": -2.26, "conduction": 3.74}}, "HISS": {"Si": {"valence": 0.0, "conduction": 1.41}, "amorphous Si₄O₅N₂": {"valence": -2.6, "conduction": 4.27}}, "TASK": {"Si": {"valence": 0.0, "conduction": 1.0}, "amorphous Si₄O₅N₂": {"valence": -2.18, "conduction": 4.44}}, "r²SCAN": {"Si": {"valence": 0.0, "conduction": 0.76}, "amorphous Si₄O₅N₂": {"valence": -1.86, "conduction": 3.18}}, "G₀W₀ from HSE06, in the bulk crystal, on HSE06's scale, with no like correction to the defect's levels": {"known_error": "G₀W₀'s edges aren't shown to be better than the hybrids'. It has no vertex terms or vibrations, its gap of Si is 1.41 eV, or 26% over the 1.12 measured at room temperature, and a start from r²SCAN made seven crystals' gaps 6 to 15% narrower.", "Si": {"valence": -0.55, "conduction": 0.86}}}, "lowest held charges as the Fermi level rises through the gap of Si": {"HSE06": ["+1"], "HISS": ["+1"], "TASK": ["+1"], "r²SCAN": ["+1"]}, "charge_transition_levels": [{"charges": "+1/0", "eV": {"HSE06": 1.48, "HISS": 1.81, "TASK": 1.33, "r²SCAN": 1.08}, "against Si": {"over the conduction edge": ["HSE06", "HISS", "TASK", "r²SCAN"]}, "in_HSE06": {"both_charges_can_be_the_lowest": false, "mass_weighted_distortion_angstrom_root_u": 14.2, "note": "The two charges differ in their bonds, so the distortion and any relaxation energy include that rebonding, which may have a barrier.", "from the edges of Si, eV": {"over_valence": 1.48, "under_conduction": -0.36}, "from the edges of amorphous Si₄O₅N₂, eV": {"over_valence": 3.75, "under_conduction": 2.26}, "at the fixed atoms of charge 0": {"vertical_level_eV": 0.31, "relaxation_energy_eV": 1.18}, "eV in a cell of twice the area": 1.39}}, {"charges": "+1/−1", "eV": {"HSE06": 1.43, "HISS": 1.78, "TASK": 1.29, "r²SCAN": 1.08}, "against Si": {"over the conduction edge": ["HSE06", "HISS", "TASK", "r²SCAN"]}, "in_HSE06": {"both_charges_can_be_the_lowest": true, "mass_weighted_distortion_angstrom_root_u": 14.8, "note": "The two charges differ in their bonds, so the distortion and any relaxation energy include that rebonding, which may have a barrier.", "from the edges of Si, eV": {"over_valence": 1.43, "under_conduction": -0.31}, "from the edges of amorphous Si₄O₅N₂, eV": {"over_valence": 3.69, "under_conduction": 2.31}, "eV in a cell of twice the area": 1.4}}, {"charges": "0/−1", "eV": {"HSE06": 1.38, "HISS": 1.74, "TASK": 1.25, "r²SCAN": 1.08}, "against Si": {"over the conduction edge": ["HSE06", "HISS", "TASK", "r²SCAN"]}, "in_HSE06": {"both_charges_can_be_the_lowest": false, "mass_weighted_distortion_angstrom_root_u": 2.4, "from the edges of Si, eV": {"over_valence": 1.38, "under_conduction": -0.25}, "from the edges of amorphous Si₄O₅N₂, eV": {"over_valence": 3.64, "under_conduction": 2.36}, "at the fixed atoms of charge −1": {"vertical_level_eV": 1.08, "relaxation_energy_eV": 0.3}, "eV in a cell of twice the area": 1.41}}], "U = E(q+1) + E(q−1) − 2E(q), in eV, by q": {"0": {"HSE06": -0.1, "HISS": -0.07, "TASK": -0.08, "r²SCAN": 0.01}}, "charge_states": [{"charge": "+1", "formation_energy_eV": {"HSE06": 2.22, "HISS": 2.12, "r²SCAN": 2.66}, "in_HSE06": {"net_spin_moment_mu_B": 0, "atoms": [{"atom": "P237", "bonds_angstrom": {"O201": 1.516, "O225": 1.529, "O210": 1.535, "N133": 1.627}, "bond_angles_degrees": [105.2, 105.5, 109.7, 110.4, 112.7, 113.2], "iao_charge": 2.15}], "new_bonds_angstrom": {"N133–P237": 1.63, "O201–P237": 1.52, "O210–P237": 1.54, "O225–P237": 1.53}, "largest_move_of_a_host_atom_angstrom": {"within 5 Å": 0.11, "beyond": 0.06}, "included_correction_for_periodic_images_eV": 0.11, "near_atoms_angstrom": {"P237": [0.2, 0.12, 0.08], "O210": [0.06, -0.71, -1.2], "O201": [-1.05, 0.08, 0.94], "O225": [1.28, -0.58, 0.91], "N133": [0.57, 1.66, -0.27], "Si152": [-0.47, -1.86, -2.29], "Si172": [-0.53, 2.98, 0.14], "Si7": [-2.18, -0.22, 2.16], "Si159": [1.95, 2.01, -1.34], "Si1": [2.26, -0.43, 2.28], "O228": [3.06, 0.93, -0.88], "N123": [-2.11, 2.63, -0.33], "O236": [-1.71, -2.59, -1.57], "O235": [-1.29, 2.04, -2.78], "O193": [-3.49, -0.11, 1.19], "O233": [-0.58, 3.22, 1.74], "N143": [1.43, 1.93, -2.96]}}, "change of HSE06's formation energy in a cell of twice the area, eV": 0.0, "higher_forms_without_the_electronic_search": {"r²SCAN": [{"eV_higher": 0.44, "net_spin_moment_mu_B": 0, "new_bonds_angstrom": {"Si1–P237": 2.38, "Si13–O225": 1.68, "N133–P237": 1.65, "O201–P237": 1.55, "O210–P237": 1.58}, "broken_bonds_angstrom": {"Si1–Si13": 3.07}}, {"eV_higher": 0.49, "net_spin_moment_mu_B": 0, "new_bonds_angstrom": {"Si1–O201": 1.61, "Si11–O201": 1.65, "N133–P237": 1.67, "O210–P237": 1.57, "O225–P237": 1.58}, "broken_bonds_angstrom": {"Si1–Si11": 3.1, "Si7–O201": 3.87}}, {"eV_higher": 1.16, "net_spin_moment_mu_B": 0, "new_bonds_angstrom": {"Si1–O210": 1.71, "Si11–O225": 1.66, "N133–P237": 1.68, "Si152–P237": 2.58, "O201–P237": 1.55, "O210–P237": 1.57}, "broken_bonds_angstrom": {"Si1–Si11": 3.09, "Si152–O210": 3.25}}]}}, {"charge": "0", "formation_energy_eV": {"HSE06": 3.7, "HISS": 3.93, "r²SCAN": 3.74}, "in_HSE06": {"net_spin_moment_mu_B": 1, "atoms": [{"atom": "P237", "bonds_angstrom": {"O225": 1.61, "O210": 1.615, "N133": 1.714}, "bond_angles_degrees": [95.6, 102.5, 106.9], "iao_charge": 1.3}, {"atom": "Si7", "bonds_angstrom": {"O193": 1.671, "Si17": 2.381, "Si18": 2.39}, "bond_angles_degrees": [101.7, 111.1, 114.4], "iao_charge": 0.48, "iao_charge_in_the_clean_stack": 1.08}, {"atom": "Si1", "bonds_angstrom": {"O201": 1.608, "O225": 1.649, "N142": 1.724, "Si13": 2.356}, "bond_angles_degrees": [102.4, 105.4, 105.4, 112.8, 114.2, 116.1], "iao_charge": 1.36, "iao_charge_in_the_clean_stack": 0.99}, {"atom": "Si11", "bonds_angstrom": {"O201": 1.634, "Si2": 2.316, "Si23": 2.352, "Si20": 2.353}, "bond_angles_degrees": [98.8, 100.4, 111.1, 111.1, 111.7, 122.8], "iao_charge": 0.57, "iao_charge_in_the_clean_stack": -0.09}, {"atom": "O201", "bonds_angstrom": {"Si1": 1.608, "Si11": 1.634}, "bond_angles_degrees": [147.9], "iao_charge": -0.91, "iao_charge_in_the_clean_stack": -0.91}], "new_bonds_angstrom": {"Si1–O201": 1.61, "Si11–O201": 1.63, "N133–P237": 1.71, "O210–P237": 1.62, "O225–P237": 1.61}, "broken_bonds_angstrom": {"Si1–Si11": 3.12, "Si7–O201": 3.96}, "largest_move_of_a_host_atom_angstrom": {"within 5 Å": 3.34, "beyond": 0.26}, "hirshfeld_spins": {"Si7": 0.39, "P237": 0.15, "Si17": 0.07, "Si18": 0.07}, "hyperfine_couplings_MHz": [{"atom": "P237", "isotope": "P-31", "isotropic": 1219.7, "principal_values": [1164.8, 1183.9, 1310.3]}, {"atom": "Si7", "isotope": "Si-29", "isotropic": -579.0, "principal_values": [-669.6, -535.3, -532.2]}, {"atom": "Si27", "isotope": "Si-29", "isotropic": -57.7, "principal_values": [-65.4, -54.9, -52.7]}, {"atom": "Si17", "isotope": "Si-29", "isotropic": -46.3, "principal_values": [-56.7, -42.5, -39.6]}], "localised_orbitals": [{"eV": 0.42, "spin": "up", "filling": 1.0, "share_on_the_near_atoms": 0.59, "largest_shares": {"Si7": 0.33, "P237": 0.14, "Si17": 0.07, "Si18": 0.07}}], "included_correction_for_periodic_images_eV": 0.0, "near_atoms_angstrom": {"P237": [0.0, 0.0, 0.0], "O225": [1.18, -0.82, 0.72], "O210": [0.19, -0.7, -1.44], "N133": [0.59, 1.59, -0.28], "Si172": [-0.48, 2.9, 0.15], "Si7": [-2.01, -0.25, 2.13], "Si159": [1.95, 1.93, -1.32], "Si1": [2.2, -0.64, 2.01], "Si152": [-0.41, -1.91, -2.36], "O201": [1.78, 0.8, 2.59], "N123": [-2.07, 2.58, -0.33], "O228": [3.11, 0.88, -0.94], "O236": [-1.64, -2.62, -1.6], "O193": [-3.32, -0.16, 1.09], "O233": [-0.56, 3.17, 1.75], "O235": [-1.29, 2.0, -2.82], "N143": [1.46, 1.91, -2.97], "N142": [3.79, -0.66, 1.34], "Si18": [-1.92, -2.24, 3.45], "Si17": [-2.14, 1.44, 3.81], "Si11": [1.78, 1.84, 3.85], "Si13": [1.89, -2.15, 3.79], "Si2": [2.32, 3.78, 2.71], "Si20": [-0.19, 1.61, 5.13], "Si23": [3.69, 1.58, 5.19]}}, "change of HSE06's formation energy in a cell of twice the area, eV": -0.09, "higher_forms_without_the_electronic_search": {"r²SCAN": [{"eV_higher": 0.74, "net_spin_moment_mu_B": 1, "new_bonds_angstrom": {"N133–P237": 1.71, "O201–P237": 1.69, "O210–P237": 1.7, "O225–P237": 1.6}}, {"eV_higher": 2.09, "net_spin_moment_mu_B": 1, "new_bonds_angstrom": {"O201–P237": 1.62, "O210–P237": 1.63, "O225–P237": 1.59}}]}}, {"charge": "−1", "formation_energy_eV": {"HSE06": 5.08, "HISS": 5.67, "r²SCAN": 4.82}, "in_HSE06": {"net_spin_moment_mu_B": 0, "atoms": [{"atom": "P237", "bonds_angstrom": {"O225": 1.628, "O210": 1.653, "N133": 1.744}, "bond_angles_degrees": [93.6, 102.3, 103.8], "iao_charge": 1.19}, {"atom": "Si1", "bonds_angstrom": {"O201": 1.608, "O225": 1.639, "N142": 1.733, "Si13": 2.367}, "bond_angles_degrees": [104.6, 105.2, 106.2, 111.0, 113.4, 116.1], "iao_charge": 1.36, "iao_charge_in_the_clean_stack": 0.99}, {"atom": "Si11", "bonds_angstrom": {"O201": 1.632, "Si2": 2.319, "Si23": 2.355, "Si20": 2.36}, "bond_angles_degrees": [97.6, 99.9, 110.4, 111.2, 113.3, 122.9], "iao_charge": 0.57, "iao_charge_in_the_clean_stack": -0.09}, {"atom": "Si7", "bonds_angstrom": {"O193": 1.715, "Si17": 2.375, "Si18": 2.389}, "bond_angles_degrees": [97.6, 107.4, 110.2], "iao_charge": 0.27, "iao_charge_in_the_clean_stack": 1.08}, {"atom": "O201", "bonds_angstrom": {"Si1": 1.608, "Si11": 1.632}, "bond_angles_degrees": [148.8], "iao_charge": -0.91, "iao_charge_in_the_clean_stack": -0.91}], "new_bonds_angstrom": {"Si1–O201": 1.61, "Si11–O201": 1.63, "N133–P237": 1.74, "O210–P237": 1.65, "O225–P237": 1.63}, "broken_bonds_angstrom": {"Si1–Si11": 3.12, "Si7–O201": 3.9}, "largest_move_of_a_host_atom_angstrom": {"within 5 Å": 3.38, "beyond": 0.27}, "localised_orbitals": [{"eV": 1.15, "spin": "both", "filling": 1.0, "share_on_the_near_atoms": 0.56, "largest_shares": {"Si7": 0.32, "P237": 0.12, "Si17": 0.08, "Si18": 0.07}}], "included_correction_for_periodic_images_eV": 0.03, "near_atoms_angstrom": {"P237": [0.0, -0.06, -0.13], "O225": [1.17, -0.82, 0.7], "N133": [0.6, 1.57, -0.31], "O210": [0.43, -0.75, -1.57], "Si7": [-1.91, -0.22, 2.1], "Si172": [-0.45, 2.87, 0.16], "Si1": [2.18, -0.62, 1.98], "Si159": [1.97, 1.92, -1.33], "Si152": [-0.33, -1.92, -2.41], "O201": [1.83, 0.83, 2.56], "N123": [-2.05, 2.59, -0.33], "O228": [3.14, 0.87, -0.97], "O236": [-1.55, -2.61, -1.59], "O193": [-3.3, -0.15, 1.11], "O233": [-0.55, 3.14, 1.76], "O235": [-1.29, 2.0, -2.84], "N143": [1.48, 1.93, -2.99], "N142": [3.79, -0.66, 1.33], "Si18": [-1.96, -2.17, 3.47], "Si11": [1.76, 1.84, 3.84], "Si17": [-2.19, 1.39, 3.83], "Si13": [1.87, -2.12, 3.79], "Si2": [2.32, 3.79, 2.72], "Si20": [-0.22, 1.61, 5.11], "Si23": [3.67, 1.59, 5.19]}}, "change of HSE06's formation energy in a cell of twice the area, eV": -0.06, "higher_forms_without_the_electronic_search": {"r²SCAN": [{"eV_higher": 0.7, "net_spin_moment_mu_B": 0, "new_bonds_angstrom": {"N133–P237": 1.8, "O201–P237": 1.89, "O210–P237": 1.86, "O225–P237": 1.65}}, {"eV_higher": 0.84, "net_spin_moment_mu_B": 0, "new_bonds_angstrom": {"O201–P237": 1.62, "O210–P237": 1.62, "O225–P237": 1.59}}, {"eV_higher": 1.57, "net_spin_moment_mu_B": 0, "new_bonds_angstrom": {"Si1–P237": 2.23, "Si13–O225": 1.65, "N133–P237": 1.69, "O201–P237": 1.64}, "broken_bonds_angstrom": {"Si1–Si13": 3.06}}]}}], "agreement_of_the_functionals": {"formation_energies_of_one_sign": "3 of 3"}, "run_times": ["r²SCAN relaxation in our DFT code, 21 runs (236 atoms): 60 to 538 s each on 16 vCPUs (AMD EPYC, AMD EPYC 9755, Intel Xeon, Intel Xeon 6975P-C).", "search of the defect's forms with the learned potential PET-MAD, 2 runs (236 atoms): 160 to 253 s each on 16 vCPUs (Intel Xeon).", "r²SCAN single point with a search for lower states in our DFT code, 6 runs (236 atoms): 88 to 300 s each on 16 vCPUs (AMD EPYC, Intel Xeon 6975P-C, Intel Xeon Platinum 8488C).", "r²SCAN rough single points on the proposed forms in our DFT code, 5 runs (236 atoms): 30 to 115 s each on 16 vCPUs (AMD EPYC, Intel Xeon).", "relaxations with a learned potential, and not DFT, 6 runs (236 atoms): 5 to 16 s each on one shared H100.", "HSE06 relaxation in our DFT code, 4 runs (236 atoms): 245 to 1,112 s each on 16 vCPUs (AMD EPYC, Intel Xeon).", "HSE06 single point with a search for lower states in our DFT code (236 atoms): 29 s on one H200.", "HSE06 single point with a search for lower states in our DFT code, 5 runs (236 atoms): 460 to 1,170 s each on 32 vCPUs (AMD EPYC, Intel Xeon).", "HISS single point with a search for lower states in our DFT code, 3 runs (236 atoms): 631 to 905 s each on 32 vCPUs (AMD EPYC, Intel Xeon).", "HISS single point with a search for lower states in our DFT code (236 atoms): 48 s on one H200.", "TASK single point with a search for lower states in our DFT code, 4 runs (236 atoms): 90 to 388 s each on 16 vCPUs (AMD EPYC, Intel Xeon).", "HSE06 relaxation in our DFT code (472 atoms): 36 s on one H200.", "HSE06 relaxation in our DFT code, 2 runs (472 atoms): 1,007 to 1,282 s each on 32 vCPUs (AMD EPYC, Intel Xeon).", "HSE06 relaxation in our DFT code (472 atoms): 76 s on one H100."]}